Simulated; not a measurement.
{"formula": "V6CoAl", "space_group": "Pm-3", "property": "orbital make-up of the electronic states", "method": {"name": "r²SCAN, with Löwdin's projections of the states", "program": "our DFT code", "known_error": "In our tests on 61 crystals, our DFT code and VASP agreed within 0.05 eV on a centre and 1 point on a share nine times in ten, but another choice of orbitals often changes a share by 10 to 60% of itself, and typically moves a centre by 0.1 eV, or by 0.3 for an early metal's d and 0.7 for a metal's p."}, "notes": ["Our DFT code projects the states on free atoms' orbitals, made orthogonal by Löwdin's method, and our own script averages over energy, so counts and shares are approximate.", "A shell's centre is the mean energy of the middle 80% of its filled states, over all its element's atoms, and its marks are the means around their 10% and 90% points. Its count includes its share of the bonds, so a formally empty shell has one too.", "Energies are from the Fermi level, and states are counted down to −12 eV, or −17 for V 3d and Al 3p. A shell may have gaps between its marks, so its centre is a mean and needn't be a level. Weight in a distant band can pull a mark far out, and the centre too.", "Densities of states are of both spins, and are converged to about 5%, except beside narrow peaks and in dips. Those at the Fermi level are averaged over about 0.1 eV, so beside a steep edge they take in its tail.", "The rest of the states lies in shells that aren't named, such as most elements' outer s, or in no orbital, as between the atoms. Most metals' empty p shells aren't projected on, so their neighbours' counts and shares take in part of that weight.", "The remaining notes are on the crystal's structure and ground state.", "r²SCAN puts the magnetic metals Cr, Fe and Co too low in energy beside many of their compounds, so one that has been made can seem unstable, most of all where that element is among its competing phases."], "values": {"filled_shells": {"V 3d": {"electrons_per_atom": 4.0, "centre_eV": -1.75, "lower_mark_eV": -3.6, "upper_mark_eV": -0.5}, "Co 3d": {"electrons_per_atom": 7.8, "centre_eV": -2.29, "lower_mark_eV": -3.3, "upper_mark_eV": -1.1}, "Al 3p": {"electrons_per_atom": 2.6, "centre_eV": -3.02, "lower_mark_eV": -5.0, "upper_mark_eV": -1.3}}, "states_at_the_fermi_level_per_eV_per_atom": 1.06, "mean_states_per_eV_per_atom_in_ranges_from_the_fermi_level": {"−1.5 to 0 eV": 1.2, "−0.3 to 0 eV": 0.81, "0 to 0.3 eV": 1.57, "0 to 1.5 eV": 1.0}, "shares_at_the_fermi_level_percent": {"V 3d": 81, "Co 3d": 6, "Al 3p": 2, "the rest": 12}, "states_at_the_fermi_level_per_eV_per_atom_of_its_element": {"V 3d": 1.14, "Co 3d": 0.53, "Al 3p": 0.14}}, "structure": {"cell": {"a": 4.691}, "sites": [["V", "6f", 0.2432, 0, 0.5], ["Co", "1a", 0, 0, 0], ["Al", "1b", 0.5, 0.5, 0.5]], "relaxed_in": "r²SCAN", "starting_structure": "a calculated one from the Open Quantum Materials Database"}, "ground_state": {"method": "r²SCAN", "program": "our DFT code", "energy_above_hull_meV_per_atom": 62, "magnetic_order": "none"}, "notes_on_the_results": {"notes": ["Within 1.5 eV of the Fermi level the density of states, per eV and atom and averaged over about 0.1 eV, is highest (1.91) at −1.15 eV. It stays above half of that from −2.68 to −0.68 eV, which reaches beyond those 1.5 eV. Within 1.5 eV of the Fermi level it is lowest (0.52) at −0.45 eV."]}, "run_times": {"this_property": ["Our DFT code, r²SCAN single point with density of states (8 atoms, 8×8×8 k-mesh, 14×14×14 k-mesh for the density of states): 25 s on 4 vCPUs (AMD EPYC)."]}}